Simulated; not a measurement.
{"material": "amorphous SnO₂", "defect": "P in place of O", "method": "These results are calculated by density functional theory, in the hybrid HSE06 unless a key names another functional. The film is modelled by 6 periodic cells, with no surface, which were chosen from 8 for a low energy and a wide gap. First the learned potential PET-MAD-S 1.6 quenched them from the melt at about 60 K/ps, with springs to keep hot anions from pairing. r²SCAN then aged each by keeping whichever of over 100 local disturbances lowered it, and r²SCAN+rVV10 relaxed it to zero stress. Plain r²SCAN then relaxed its atoms once more. Each site is a random O atom of a cell. The film only relaxes about the defect, and isn't melted or annealed with it, so an impurity that was there during growth may be bonded otherwise. Our plane-wave PAW DFT code relaxed each charge at fixed volume and spin, first in r²SCAN (500 eV) from distorted starts and from the neighbouring charges' structures, and then in HSE06 (450 eV) from the best of those, at the k-point (¼, ¼, ¼), with Γ too for the band edges. Spin–orbit coupling and zero-point motion are left out. Charged cells have Kumagai and Oba's correction, and vertical levels that of Gake et al., both in our own code, with the film's dielectric constants from perturbation theory in r²SCAN, at Γ in one to three of its cells.", "known_error": "In our tests, mostly on vacancies, H and main-group guests in oxides and nitrides, a site's thermodynamic level in HSE06 moved by 0.05 eV in VASP at the same structures (root mean square), by 0.2 in a cell four times as large, and by 0.2 with 60% more starts, which moved a mean of six sites by 0.1. Most hardly moved, and a few by 1 eV or more. Those starts moved HSE06's vertical levels by 0.4 eV, and formation energies in both HSE06 and r²SCAN by 0.2, apart from two sites in Si₃N₄. Where we compared them, HSE06's gaps of such cells lay from about 1.5 eV under measured ones (SiO₂ and AlN) to about 1 over (Nb₂O₅), so whether a level near an edge is in a real film's gap isn't settled.", "check_against_measurements": "In HSE06, eleven vertical levels in amorphous oxides were 0.9 eV from measured absorption, photoemission and detrapping energies (root mean square), which misses our bar of 0.6, though an absorption also has the attraction that these leave out. The error in a change was 1.2 eV, against 2.1 for predicting none. HSE06's thermodynamic levels in two silicate glasses failed against redox potentials in melts: under 80% of pairs were in order, and changes were worse than predicting none. A melt compensates each charge and these cells don't, and the errors follow the defect's charge, by about 1 eV for each unit.", "definitions": "A level is the Fermi level at which two relaxed charges are equal in energy, whatever barrier lies between them. A vertical level keeps the atoms of its first charge, and has no attraction between electron and hole. Each method's edges are its own highest filled and lowest empty levels of the same cell with nothing added. They can be tail states, and they and the film's own traps can lie on the miscoordinated atoms that a fast quench leaves. U is the level at which a charge gains an electron less that at which it loses one. It is given only at sites where every carrier is on or beside the defect, so its mean needn't be the difference of the mean levels. A carrier counts as spread if under about half of it lies in a sphere of 15 atoms' volume. So small a cell can't hold a shallow, hydrogen-like state. A state with no unpaired electron is spin-restricted. Each method has its own state of each charge, which is the lowest that it found, except that one with a spread carrier has to be 0.7 eV lower to count, and one with a carrier trapped elsewhere 0.5 eV. Charges that weren't tried can be lower, as the film itself can trap further carriers. A bond is any contact within 0.45 Å of the covalent radii's sum that no third atom bridges at over 80°. Formation energies have the Fermi level at the method's own valence edge, and exchange atoms with black P and O₂ molecules. They leave out what the glass itself gained, where undoing the defect shows a gain. An atom's spin or share is that in its Voronoi cell.", "charges_tried": ["+1", "0", "−1"], "site": "5 of 6", "place_angstrom": [6.05, 0.03, 3.62], "bonds_of_the_O_that_was_there_in_r2scan": "Sn at 2.05, Sn at 2.06, Sn at 2.13 Å", "the_host_cells_atoms_by_number_of_bonds_in_r2scan": {"O": {"2": 4, "3": 64, "4": 2}, "Sn": {"5": 5, "6": 27, "7": 3}}, "structure_before_relaxing_made_from_the_r2scan_host": {"lattice_angstrom": [[10.999, 0.039, -0.393], [0.041, 11.011, -0.173], [-0.396, -0.174, 11.246]], "positions_angstrom": {"O1": [5.16, 1.58, 5.37], "O2": [10.56, 9.31, 7.0], "O3": [10.29, 1.19, 9.83], "O4": [6.79, 6.01, 6.12], "O5": [5.64, 6.59, 3.9], "O6": [10.06, 11.08, 2.39], "O7": [3.19, 2.37, 7.11], "O8": [4.18, -0.29, 0.01], "O9": [5.4, 4.5, 10.66], "O10": [1.7, 9.64, 9.45], "O11": [12.05, 3.11, 1.48], "O12": [3.47, 4.23, 0.75], "O13": [0.71, -0.47, 5.61], "O14": [5.01, 7.01, 1.04], "O15": [10.18, 3.04, 3.73], "O16": [3.31, -0.36, 6.26], "O17": [2.47, 1.65, 10.65], "O18": [0.28, 3.88, 10.77], "O19": [10.92, 8.22, 2.92], "O20": [4.63, 1.61, 9.23], "O21": [2.58, 7.55, 3.49], "O22": [3.5, 5.84, 5.89], "O23": [7.61, 5.75, 9.21], "O24": [5.0, 4.12, 6.96], "O25": [7.13, 2.93, 7.79], "O26": [7.72, 1.89, 2.9], "O27": [1.8, 4.01, 5.3], "O28": [8.83, 4.14, 5.63], "O29": [1.65, 6.18, 11.36], "O30": [4.66, 9.42, 1.79], "O31": [8.1, 6.83, 0.45], "O32": [9.49, 3.71, 8.27], "O33": [7.95, 8.96, 8.23], "O34": [3.22, 4.44, 9.3], "O35": [4.24, 3.69, 3.84], "O36": [2.08, 5.08, 2.97], "O37": [7.77, 4.01, 1.56], "O38": [9.13, 8.02, 5.48], "O39": [1.6, 7.79, 5.93], "O40": [6.19, 11.22, 7.11], "O41": [0.93, 4.31, 7.7], "O42": [1.56, 1.57, 4.4], "O43": [6.83, 9.16, 5.61], "O44": [9.15, 0.39, 7.73], "O45": [7.7, 10.98, 0.9], "O46": [7.83, 8.57, 2.98], "O47": [0.97, 6.83, 8.59], "O48": [8.4, 6.04, 3.49], "O49": [4.33, 9.01, 4.5], "O50": [-0.01, 5.86, 5.43], "O51": [10.19, 6.53, 10.22], "O52": [1.21, 0.37, 1.1], "O53": [1.89, 8.91, 0.87], "O54": [4.59, 9.71, 8.84], "O55": [9.59, 6.15, 7.47], "O56": [-0.06, 1.91, 6.45], "O57": [7.27, 0.79, 9.9], "O58": [8.19, 2.99, 10.65], "O59": [1.47, 0.69, 8.34], "O60": [5.68, 2.21, 1.03], "O61": [6.97, 8.93, -0.85], "O62": [1.99, 10.18, 3.09], "O63": [9.65, 8.79, 0.7], "O64": [3.67, 1.5, 2.64], "O65": [10.3, 5.55, 1.67], "O66": [3.43, 7.5, 10.03], "O67": [6.59, 3.73, 4.27], "O68": [8.82, 11.02, 4.71], "O69": [10.29, 9.07, 9.7], "Sn70": [8.4, 3.98, 3.48], "Sn71": [6.51, 10.19, 8.89], "Sn72": [2.29, 9.3, 4.84], "Sn73": [1.85, 6.11, 4.68], "Sn74": [5.34, 10.54, 5.31], "Sn75": [7.97, 4.87, 7.37], "Sn76": [5.09, 8.84, -0.18], "Sn77": [0.31, 9.62, 1.94], "Sn78": [-0.17, 5.15, 9.22], "Sn79": [7.42, 7.38, 4.67], "Sn80": [8.59, 1.99, 8.88], "Sn81": [2.4, 3.07, 3.42], "Sn82": [10.82, 3.91, 5.6], "Sn83": [-0.12, -0.47, 9.06], "Sn84": [3.07, -0.22, 1.71], "Sn85": [10.83, 7.4, 6.47], "Sn86": [3.59, 5.68, 10.91], "Sn87": [5.25, 4.98, 5.13], "Sn88": [5.58, 2.09, 3.35], "Sn89": [7.99, 10.62, 2.82], "Sn90": [7.33, 4.84, 11.03], "Sn91": [1.1, 7.9, 10.33], "Sn92": [2.93, 4.38, 7.31], "Sn93": [3.11, 0.05, 9.41], "Sn94": [8.58, 7.84, 10.12], "Sn95": [8.66, 9.8, 6.38], "Sn96": [4.52, 3.03, -0.44], "Sn97": [9.34, 7.26, 2.1], "Sn98": [-0.47, 0.97, 4.65], "Sn99": [4.43, 7.76, 2.85], "Sn100": [1.85, 1.08, 6.4], "Sn101": [1.06, 2.13, 0.14], "Sn102": [5.31, 2.14, 7.32], "Sn103": [7.63, 1.91, 0.76], "Sn104": [12.01, 5.13, 0.87], "P105": [6.05, 0.03, 3.62]}}, "gap_in_hse06_ev": 2.3, "gap_in_r2scan_ev": 1.23, "levels": [{"charges": "+1/0", "above_valence_edge_in_hse06_ev": null, "below_conduction_edge_in_hse06_ev": null, "notes_on_hse06": ["Here there is no value, as a carrier is spread over the cell at charge 0."]}, {"charges": "0/−1", "above_valence_edge_in_hse06_ev": null, "below_conduction_edge_in_hse06_ev": null, "notes_on_hse06": ["Here there is no value, as a carrier is spread over the cell at charge 0."]}, {"charges": "+1/−1", "above_valence_edge_in_hse06_ev": 3.08, "below_conduction_edge_in_hse06_ev": -0.79, "above_valence_edge_in_r2scan_ev": 2.24, "notes_on_hse06": ["Here it lies above the conduction edge, so charge −1 is at best metastable."]}], "vertical_levels": [{"from_charge": "−1", "to_charge": "0", "above_valence_edge_in_hse06_ev": 1.9, "below_conduction_edge_in_hse06_ev": 0.4}], "states_in_hse06": [{"charge": "+1", "unpaired_electrons": 0, "carriers": "on or beside the defect", "lowest_of_the_charges_tried_at_fermi_levels": "throughout the gap", "formation_energy_in_r2scan_ev": 2.48, "correction_included_in_hse06_ev": 0.2, "bonds_of_the_added_P": "O at 1.64, Sn at 2.46, Sn at 2.47, Sn at 2.50 Å", "new_bonds_between_anions": ["O30–P105 at 1.64 Å"], "other_minima": [{"uncorrected_energy_over_this_in_hse06_ev": 0.31, "unpaired_electrons": 0, "carriers": "some spread over the cell"}, {"uncorrected_energy_over_this_in_hse06_ev": 0.83, "unpaired_electrons": 2, "carriers": "some away from the defect"}], "unpaired_electrons_tried_in_either_method": [0, 2], "starts": {"HSE06": 3, "r²SCAN": 11}, "largest_force_ev_per_angstrom": 0.013, "relaxed_positions_of_atoms_that_moved_over_0.15_angstrom": {"O1": [5.37, 1.54, 5.37], "O6": [10.22, 10.99, 2.5], "O8": [4.12, -0.52, 0.13], "O14": [4.75, 7.39, 1.02], "O17": [2.5, 1.56, 10.82], "O29": [1.69, 6.26, 11.21], "O30": [4.82, 9.76, 2.25], "O35": [4.14, 3.66, 3.96], "O45": [8.15, 11.16, 0.81], "O46": [7.96, 8.44, 2.95], "O49": [4.27, 8.8, 4.76], "O61": [7.05, 9.07, -0.74], "O64": [3.52, 1.65, 2.51], "O65": [10.45, 5.59, 1.48], "O66": [3.89, 7.22, 9.66], "O67": [6.5, 3.86, 4.16], "O69": [10.22, 9.21, 9.76], "Sn74": [5.31, 10.43, 5.46], "Sn76": [5.1, 8.76, -0.49], "Sn84": [2.96, -0.09, 1.69], "Sn88": [5.48, 2.23, 3.33], "Sn89": [8.25, 10.46, 2.66], "Sn91": [0.87, 7.94, 10.34], "Sn104": [12.2, 5.14, 0.8], "P105": [5.79, -0.25, 3.24]}}, {"charge": "0", "unpaired_electrons": 1, "carriers": "some spread over the cell", "bonds_of_the_added_P": "O at 1.64, Sn at 2.46, Sn at 2.47, Sn at 2.50 Å", "new_bonds_between_anions": ["O30–P105 at 1.64 Å"], "atoms_with_most_spin": [{"atom": "Sn94", "spin": 0.05, "from_the_added_atom_angstrom": 5.8, "bonds": "O at 2.07, O at 2.10, O at 2.14, O at 2.15, O at 2.15, O at 2.27 Å"}], "unpaired_electrons_tried_in_either_method": [1], "starts": {"HSE06": 2, "r²SCAN": 16}, "largest_force_ev_per_angstrom": 0.012, "relaxed_positions_of_atoms_that_moved_over_0.15_angstrom": {"O1": [5.37, 1.54, 5.36], "O6": [10.21, 11.0, 2.5], "O8": [4.13, -0.51, 0.12], "O14": [4.76, 7.37, 1.02], "O17": [2.5, 1.56, 10.82], "O29": [1.7, 6.26, 11.22], "O30": [4.81, 9.75, 2.25], "O35": [4.14, 3.65, 3.96], "O45": [8.14, 11.14, 0.81], "O46": [7.96, 8.45, 2.95], "O49": [4.26, 8.8, 4.76], "O61": [7.06, 9.05, -0.76], "O64": [3.51, 1.65, 2.51], "O65": [10.47, 5.59, 1.51], "O66": [3.88, 7.22, 9.65], "O67": [6.5, 3.85, 4.15], "O69": [10.23, 9.2, 9.75], "Sn74": [5.31, 10.43, 5.46], "Sn76": [5.11, 8.76, -0.5], "Sn84": [2.96, -0.1, 1.68], "Sn88": [5.48, 2.23, 3.32], "Sn89": [8.23, 10.47, 2.67], "Sn91": [0.89, 7.94, 10.34], "Sn104": [12.21, 5.14, 0.81], "P105": [5.77, -0.26, 3.24]}}, {"charge": "−1", "unpaired_electrons": 0, "formation_energy_in_r2scan_ev": 6.95, "correction_included_in_hse06_ev": -0.01, "bonds_of_the_added_P": "O at 1.77, Sn at 2.56, Sn at 2.57, Sn at 2.57, Sn at 2.59 Å", "new_bonds_between_anions": ["O30–P105 at 1.77 Å"], "other_minima": [{"uncorrected_energy_over_this_in_hse06_ev": 0.2, "unpaired_electrons": 0}], "unpaired_electrons_tried_in_either_method": [0], "starts": {"HSE06": 2, "r²SCAN": 8}, "largest_force_ev_per_angstrom": 0.026, "relaxed_positions_of_atoms_that_moved_over_0.15_angstrom": {"O1": [5.34, 1.55, 5.43], "O6": [10.22, 11.02, 2.47], "O8": [3.99, -0.64, 0.22], "O12": [3.36, 4.3, 0.64], "O14": [4.6, 7.09, 1.06], "O17": [2.49, 1.56, 10.77], "O26": [8.02, 1.91, 2.89], "O29": [1.58, 6.11, 10.97], "O30": [5.46, 9.19, 2.0], "O34": [3.27, 4.31, 9.24], "O35": [4.12, 3.76, 4.1], "O45": [8.14, 11.12, 0.76], "O46": [8.05, 8.54, 2.98], "O49": [4.29, 8.8, 4.7], "O51": [10.08, 6.62, 10.09], "O53": [1.7, 8.62, 0.87], "O54": [4.61, 9.74, 9.04], "O60": [5.7, 2.13, 0.74], "O62": [2.17, 10.09, 3.06], "O64": [3.43, 2.04, 2.37], "O65": [10.46, 5.64, 1.47], "O66": [3.99, 7.3, 9.76], "O67": [6.57, 3.86, 4.19], "O69": [10.13, 9.2, 9.69], "Sn81": [2.25, 3.18, 3.5], "Sn84": [3.2, 0.15, 1.91], "Sn86": [3.57, 5.69, 10.75], "Sn88": [5.45, 2.3, 3.46], "Sn89": [8.16, 10.62, 2.68], "Sn91": [0.77, 7.91, 10.33], "Sn93": [3.06, -0.04, 9.58], "Sn94": [8.52, 7.95, 10.21], "Sn104": [12.18, 5.11, 0.76], "P105": [5.55, -0.22, 2.93]}}]}